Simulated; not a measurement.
{"formula": "MoNi4Ru", "space_group": "C2/m", "property": "electric field gradients and quadrupole couplings", "method": {"name": "r²SCAN", "program": "our DFT code", "known_error": "In our tests on 74 crystals, none a known magnet or with a U, 83 quadrupole couplings lay typically 10% from the measured ones, but small ones can be far off, and in four salts with nearly degenerate d orbitals Fe's Mössbauer splittings were mostly 1.6 to 3 times too large."}, "notes": ["The gradients are for atoms at rest. Vzz is the tensor's principal value of largest size. A coupling is the size of eQVzz/h, for the isotope's tabulated quadrupole moment Q (Stone, IAEA, INDC(NDS)-0833, 2021). A site's number counts its element's sites in the structure's order.", "The gradients are those of the magnetic state, whose order, uneven filling of the orbitals or slight distortion can give a site a gradient or an asymmetry that the structure's symmetry forbids. Where it makes a site's atoms differ, the largest is given. An NQR line leaves out the hyperfine field of that order, which would split it."], "caution": "Some of these results are doubtful; see the notes after them.", "values": {"sites": {"Mo": {"Vzz_1e21_V_per_m2": -0.83, "asymmetry": 0.78, "Vzz_axis": "at 90° to its shortest bond (to Ni)", "isotope": "95Mo", "quadrupole_coupling_size_MHz": 0.443, "highest_NQR_line_MHz": 0.122}, "Ni1": {"Vzz_1e21_V_per_m2": 3.73, "asymmetry": 0.2, "isotope": "61Ni", "quadrupole_coupling_size_MHz": 14.6, "highest_NQR_line_MHz": 7.35}, "Ni2": {"Vzz_1e21_V_per_m2": 3.14, "asymmetry": 0.49, "isotope": "61Ni", "quadrupole_coupling_size_MHz": 12.3, "highest_NQR_line_MHz": 6.39}, "Ru": {"Vzz_1e21_V_per_m2": -1.99, "asymmetry": 0.68, "isotope": "101Ru", "quadrupole_coupling_size_MHz": 22.2, "highest_NQR_line_MHz": 6.19}}}, "structure": {"cell": {"a": 4.462, "b": 7.572, "c": 4.442, "beta": 109.94}, "sites": [["Mo", "2a", 0, 0, 0], ["Ni", "4g", 0, 0.3331, 0], ["Ni", "4h", 0, 0.1685, 0.5], ["Ru", "2d", 0, 0.5, 0.5]], "relaxed_in": "r²SCAN", "starting_structure": "a calculated one from the Alexandria database"}, "ground_state": {"method": "r²SCAN", "program": "our DFT code", "energy_above_hull_meV_per_atom": 66, "magnetic_order": "ferromagnetic", "kind_of_order_is_decided_in_this_method": false}, "notes_on_the_results": {"notes": ["By Löwdin's projections, Mo's d orbitals hold 5.39 electrons, and dxy + dx²−y² − (dxz + dyz)/2 − dz² is −0.05, with z along the axis of Vzz. These counts move charge from anions to cations, so they compare only between sites with like neighbours, and to about 0.03 electron. A positive imbalance makes Vzz more positive, but uneven p orbitals, which aren't counted, often outweigh it.", "The gradient at Ni1 and Ni2 is less sure than the known error says. In our repeats of gradients over 0.3 × 10²¹ V/m² that passed our other checks, our DFT code's and VASP's sizes differed by over a quarter at 17 of 48 sites of Ni and 12 of 44 of Ir, against 4% of all others.", "At Ni1, Ni2 and Ru, a coarser mesh of k-points may change the gradient by up to a quarter, or by 0.04 × 10²¹ V/m² where it is small.", "The remaining notes are on the crystal's structure and ground state.", "The magnetic order is undecided, since the lowest states are too close to rank with confidence. DFT often gives a metal weak moments that the real one lacks, so this one's may not be real.", "The ground state leaves out spin–orbit coupling, which is strong on Ru, and can change or remove the moments, and with them the order and any gap."]}, "run_times": {"this_property": ["Our DFT code, r²SCAN single point with electric field gradients, 2 runs (6 atoms, spin-polarised): 43 s (2,744 k-points) and 97 s (5,616 k-points) on 16 vCPUs (AMD EPYC).", "Our DFT code, r²SCAN single point (6 atoms, 1,452 k-points, spin-polarised): 80 s on 16 vCPUs (Intel Xeon).", "Together these used 59 vCPU-minutes."]}}